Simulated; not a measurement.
{"formula": "Bi2OS2", "space_group": "Ibam", "property": "lattice thermal conductivity", "of": {"temperature_K": 300}, "method": {"name": "harmonic phonons by finite displacements in r²SCAN+rVV10", "program": "Our DFT code for the forces and phonopy 4.13 for the interpolation, with our own scripts for the force constants and sums", "known_error": "In our tests of r²SCAN, 11 of 136 crystals with a measured structure had an imaginary mode, and in 7 crystals whose lowest mode was at 20i to 73i cm⁻¹, VASP's lay within 9 cm⁻¹ of it."}, "notes": ["The vibrations are calculated without spin–orbit coupling, which can shift them with such heavy atoms.", "The remaining notes are on the crystal's structure and ground state.", "Without spin–orbit coupling, the gap in r²SCAN+rVV10 of a compound of Pb, Bi or Po can be far wider than the real one, as it is in PbTe and Bi₂Te₃.", "With spin–orbit coupling a gap in r²SCAN+rVV10 is usually too narrow, so it needn't be nearer the real one than the gap without."], "caution": "Some of these results are doubtful; see the notes after them.", "structure": {"cell": {"a": 6.828, "b": 11.128, "c": 5.698}, "sites": [["Bi", "8j", 0.2225, 0.0954, 0], ["O", "4a", 0, 0, 0.25], ["S", "8j", 0.1516, 0.3691, 0]], "relaxed_in": "r²SCAN+rVV10", "starting_structure": "a calculated one from the Alexandria database"}, "values": {"conductivity_W_per_m_K": null}, "ground_state": {"method": "r²SCAN+rVV10", "program": "our DFT code", "energy_above_hull_meV_per_atom": 78, "magnetic_order": "none"}, "notes_on_the_results": {"notes": ["No conductivity was calculated, since the Boltzmann equation needs every phonon to be real.", "There are imaginary modes at 3 of the 5 wavevectors that were calculated. The lowest calculated mode is 67i cm⁻¹ at Γ. It has 81% of its kinetic energy on S and 15% on Bi, and moves the atoms mostly along c. S moves furthest. So the crystal would distort at 0 K, unless zero-point motion prevents it. Heat can make such a structure stable, which harmonic phonons can't show.", "The remaining notes are on the crystal's structure and ground state.", "The crystal lies 78 meV per atom above another structure of this formula, one from the Materials Project in space group P4/nmm."]}, "run_times": {"this_property": ["Our DFT code, r²SCAN+rVV10 single point (10 atoms, 128 k-points): 10 s on 4 vCPUs (AMD EPYC).", "Our DFT code, r²SCAN+rVV10 single point, 41 runs: from 7 s (10 atoms, 128 k-points) to 20 s (20 atoms, 64 k-points) on 16 vCPUs (AMD EPYC), summing to 10 min.", "Our DFT code, r²SCAN DFPT permittivity and Born charges with their ground state (10 atoms, 72 k-points, 6×6×6 k-mesh for the density and further k-points of its own for the field's response): 49 s on 16 vCPUs (AMD EPYC).", "phonopy, phonon spectrum and thermal properties from given force constants (10 atoms): 3 s on 4 vCPUs (AMD EPYC).", "phonopy, phonon density of states from given force constants (10 atoms): 3 s on 4 vCPUs (AMD EPYC).", "Together these used 2.9 vCPU-hours."]}}